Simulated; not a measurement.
{"formula": "C8H11FeO5", "space_group": "P2_1/m", "property": "magnetic ordering temperature, exchange couplings and magnons", "method": {"name": "r²SCAN+rVV10 fit to collinear orders' energies, with a classical Monte Carlo", "program": "The DFT code and UppASD 6.0.2", "known_error": "On insulators in our tests, it came within a quarter of the measured ordering temperature for 8 of 17, and was mostly too high."}, "notes": ["These values belong to the calculated collinear order, which may well not be the real one, and another order would have others.", "The couplings are from the energies of collinear orders, with the relaxed crystal held. 13 runs were made, in cells of up to 100 atoms. The k-meshes have 12 to 24 points.", "The Curie–Weiss temperature is much rougher than an ordering temperature, and can have the wrong sign where couplings compete.", "A coupling's neighbours are the number of such pairs that an atom of its first site has, on average.", "With the same couplings, quantum spins S would have mean-field and Curie–Weiss temperatures (S + 1)/S times as large as these classical ones.", "For Cr, Mn, Fe and Ni, r²SCAN's couplings are about 1.2 to 2.2 times too strong (judging by Alaei et al., arXiv:2504.15764). Classical spins order too low, which partly hides that in the temperature.", "The remaining notes are on the crystal's structure and ground state.", "Without a U, the gap in r²SCAN+rVV10 of a compound with moments on an open d shell can be several times too narrow.", "r²SCAN+rVV10 can choose the wrong magnetic order, or give one to a crystal that really has none."], "caution": "Some of these results are doubtful; see the notes after them.", "structure": {"cell": {"a": 7.713, "b": 6.885, "c": 8.499, "beta": 107.2}, "sites": [["Fe", "2a", 0, 0, 0], ["H", "2e", 0.1698, 0.25, 0.1923], ["H", "2e", 0.4381, 0.25, 0.0583], ["H", "2e", 0.5813, 0.25, 0.5515], ["H", "4f", 0.1499, 0.5622, 0.6033], ["H", "4f", 0.2853, 0.0625, 0.503], ["H", "4f", 0.4283, 0.0619, 0.8083], ["H", "4f", 0.4345, 0.0585, 0.2928], ["C", "2e", 0.5629, 0.25, 0.1626], ["C", "2e", 0.713, 0.25, 0.5246], ["C", "2e", 0.7165, 0.25, 0.0845], ["C", "2e", 0.8484, 0.25, 0.6953], ["C", "4f", 0.28, 0.5672, 0.5755], ["C", "4f", 0.436, 0.5665, 0.7355], ["O", "2e", 0.1169, 0.25, 0.0742], ["O", "4f", 0.1024, 0.5877, 0.2371], ["O", "4f", 0.227, 0.5873, 0.9485]], "relaxed_in": "r²SCAN+rVV10", "starting_structure": "a measured one from the Crystallography Open Database"}, "values": {"neel_temperature_K": null, "mean_field_temperature_K": 273, "curie_weiss_temperature_K": -293, "model_keeps_the_order": true, "magnon_bandwidth_meV": 27, "fastest_magnon_speed_km_per_s": 14, "mean_spins_with_what_they_induce_μB": {"Fe": 5.0}, "chief_couplings": [{"pair": "Fe–Fe", "distance_Å": 3.44, "neighbours": 2, "spins": "opposed", "J_meV": -36.6}, {"pair": "Fe–Fe", "distance_Å": 6.88, "neighbours": 2, "spins": "parallel", "J_meV": -1.3}]}, "ground_state": {"method": "r²SCAN+rVV10", "program": "dft", "energy_above_hull_meV_per_atom": 104, "magnetic_order": "antiferromagnetic"}, "notes_on_the_results": {"notes": ["They are fitted to E = −Σ J e·e over pairs of unit vectors, so a positive J favours parallel spins. There are 4 couplings, out to 8.5 Å, which take in those of longer bonds. Of the couplings, 2 are too small to tell from none, and taken as none. The fit misses the energies by 0.06 meV per spin, where those energies span 73 meV per spin.", "All of one atom's couplings add up to: Fe +70.6 meV. In such a sum each counts as positive where it favours this order. In the model, parallel spins lie 73 meV per spin above this order, with the structure held.", "In the model this order is stable against every small turn, so no spiral, canting or other order lies lower.", "In a classical Monte Carlo (UppASD) it orders at 8.3 K, against 273 K in mean field. Its couplings of over a twentieth of the strongest join the spins only into chains. The Monte Carlo's figure then rests on what little holds the order together, and on the shape of the sample that was simulated, so it isn't given as a value. Whether and where the real crystal orders would also depend on quantum fluctuations and on the anisotropy, which is left out.", "The magnons are from linear spin-wave theory without anisotropy. The long waves' speed in the slowest direction couldn't be settled."]}, "run_times": {"this_property": ["r²SCAN+rVV10 single point, 13 runs (spin-polarised): from 12 s (50 atoms, 24 k-points) to 26 s (100 atoms, 16 k-points) on 16 vCPUs (AMD EPYC), summing to 4.0 min.", "UppASD, classical Heisenberg Monte Carlo temperature scan with the model's ground state and spin waves (2 spins and 4 couplings per cell, supercells of some thousands of spins): 29 s on 16 vCPUs (AMD EPYC).", "Together these used 71 vCPU-minutes."]}}